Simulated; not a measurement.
{"series": "Selective deposition: a molecule's loss from a layer of aniline on hydroxylated monoclinic ZrO₂(-111), with 4.5 bridging OH per nm², by each co-reactant", "what_changes": "the co-reactant", "about": "These values are gathered from the members' own records, and the series may have further members that aren't given here. A pair of members is compared in the methods that have both. The methods disagree on it if two put it in opposite orders, each by more than any stated margin, and it's otherwise too close to tell if one is within that margin. Signs are counted likewise. A percentage is null where the mean size is within the margin. Agreement between methods doesn't show that they're right.", "quantities": [{"quantity": "the energy of the fastest reaction's top, from the reactants, in eV", "methods_and_checks": ["Each member is the first loss from one small, full layer, of a molecule from its better-held half (or of the nearest pairs, for a disulfide). A molecule's going back as it came is left out of the losses by heat. Which sorts were searched depends on what lies near those molecules, such as a proton of the face's, so a difference between members may be their packings' doing. A lower path, or another reaction altogether, may exist. Plane-wave PAW DFT on slabs in the DFT code. Learned potentials proposed the structures, r²SCAN+rVV10 converged them, and any other method is a single point on those. Energies have no zero-point terms. The fastest of the searched reactions is taken for each member, by transition-state theory at 250 °C and 10 Pa, so its sort can change along the series. No rate can exceed the gas's collisions with a site. A star marks what is bound to the surface, and an amorphous face is one small patch, whose sites may not be typical. A product can fall back until its by-product leaves, or until a further step uses it up, which is assumed to take a second. An H atom that splits off an arriving molecule on a metal is assumed not to return. This method's transition states missed our check against measurements: r²SCAN+rVV10 put 18 of 19, mostly of small molecules on silicon and metals, lower against the gas than experiments do, and was off by 0.38 eV on average (76% of their mean size, or 3.7 decades in a rate at 250 °C), and rev-vdW-DF2 by 0.30 eV (59%). A second check judged r²SCAN+rVV10's mean errors by pass marks that we fixed beforehand. Its measurements are mostly of small molecules, and its desorptions mostly of weakly bound ones, near 200 K. The 55 free-energy barriers to desorption from metals were 22% off, mostly too high, which passes, but is no better than guessing one value for all (rev-vdW-DF2 was 30% off, mostly too low, and misses). Without Au and Ag r²SCAN+rVV10's error is 32%, which would miss. The 31 on bare oxides and graphite were 18% off, which passes (rev-vdW-DF2 was 29% off, and misses). The 20 prefactors of desorption were 1.5 decades off, mostly too high, which only just passes, but is no better than guessing one value for all. The 16 free-energy barriers to a first reaction on metals were 26% off, mostly too low, which misses (rev-vdW-DF2 was 26% off, mostly too low, and misses). The 14 free-energy barriers to a layer's decomposition on metals were 51% off, mostly too high, which misses, and is no better than guessing one value for all (rev-vdW-DF2 was 50% off, and misses). The worst was four times too high, in a perfect layer that left its fragments no free site, and 3 more layers gave no value. The 10 chances that a precursor reacts at a collision were 4.2 decades off, too high in 8, which misses, and is no better than guessing one value for all (rev-vdW-DF2 was 4.0 decades off, too high in 8, and misses). About half of those references are our estimates from the dose that saturates a face, whereas the calculation is for its best site. The 12 chances that H₂ or CH₄ reacts at a collision with a metal were 1.6 decades off, too high in 12, which passes (rev-vdW-DF2 was 1.0 decades off, too high in 10, and passes). The 43 full layers' densities were 27% off, which misses. On metals the outcome was right for 42 of 43 molecules that react on heating, and 18 of 27 that leave whole, which misses. Another 5 of its slowest cases hadn't ended. No rate was checked for a precursor of Mo, Ru or Hf, on a native oxide, or for any precursor on a layer. These are calculated steps on ideal slabs, and no forecast of whether or where a film grows, even where the methods agree. A rule that we built on such steps called 22 of 50 published cases of selective deposition rightly (44%), where always saying “no selectivity” gets 25."], "members": [{"member": "H₂ [hydrogen]", "note": "C₆H₆N* + H₂ → aniline + H*. In r²SCAN+rVV10 its products lie 0.68 eV above that top, which can matter more to its rate. Another path is quicker, but mostly turns back (C₆H₆N* + H₂ → aniline + H*).", "r²SCAN+rVV10": 0.99, "rev-vdW-DF2": 1.03, "optB88-vdW": 1.07, "HSE06-D3(BJ)": 0.95, "ωB97M-V": 1.08}, {"member": "H₂O [water]", "note": "C₆H₆N* + H₂O → aniline + OH*. In r²SCAN+rVV10 its products lie 0.75 eV above that top, which can matter more to its rate. ", "r²SCAN+rVV10": -0.65, "rev-vdW-DF2": -0.5, "optB88-vdW": -0.55, "HSE06-D3(BJ)": -0.56, "ωB97M-V": -0.63}], "agreement": {"margin": 0.03, "all methods": {"on_each_member's_sign": {"agree": 2, "disagree": 0}, "on_each_pair's_order": {"agree": 1, "disagree": 0}}, "rev-vdW-DF2 against r²SCAN+rVV10": {"on_each_member's_sign": {"agree": 2, "disagree": 0}, "on_each_pair's_order": {"agree": 1, "disagree": 0}, "mean_difference": 0.095, "mean_absolute_difference_as_percent_of_the_mean_size": 11.6, "mean_absolute_difference_in_changes_between_members_as_percent_of_their_mean_size": 6.7}, "optB88-vdW against r²SCAN+rVV10": {"on_each_member's_sign": {"agree": 2, "disagree": 0}, "on_each_pair's_order": {"agree": 1, "disagree": 0}, "mean_difference": 0.09, "mean_absolute_difference_as_percent_of_the_mean_size": 11.0, "mean_absolute_difference_in_changes_between_members_as_percent_of_their_mean_size": 1.2}, "HSE06-D3(BJ) against r²SCAN+rVV10": {"on_each_member's_sign": {"agree": 2, "disagree": 0}, "on_each_pair's_order": {"agree": 1, "disagree": 0}, "mean_difference": 0.025, "mean_absolute_difference_as_percent_of_the_mean_size": 7.9, "mean_absolute_difference_in_changes_between_members_as_percent_of_their_mean_size": 7.9}, "ωB97M-V against r²SCAN+rVV10": {"on_each_member's_sign": {"agree": 2, "disagree": 0}, "on_each_pair's_order": {"agree": 1, "disagree": 0}, "mean_difference": 0.055, "mean_absolute_difference_as_percent_of_the_mean_size": 6.7, "mean_absolute_difference_in_changes_between_members_as_percent_of_their_mean_size": 4.3}}}, {"quantity": "the fastest reaction's barrier from the bound molecule, in eV", "methods_and_checks": ["Each member is the first loss from one small, full layer, of a molecule from its better-held half (or of the nearest pairs, for a disulfide). A molecule's going back as it came is left out of the losses by heat. Which sorts were searched depends on what lies near those molecules, such as a proton of the face's, so a difference between members may be their packings' doing. A lower path, or another reaction altogether, may exist. Plane-wave PAW DFT on slabs in the DFT code. Learned potentials proposed the structures, r²SCAN+rVV10 converged them, and any other method is a single point on those. Energies have no zero-point terms. The fastest of the searched reactions is taken for each member, by transition-state theory at 250 °C and 10 Pa, so its sort can change along the series. No rate can exceed the gas's collisions with a site. A star marks what is bound to the surface, and an amorphous face is one small patch, whose sites may not be typical. A product can fall back until its by-product leaves, or until a further step uses it up, which is assumed to take a second. An H atom that splits off an arriving molecule on a metal is assumed not to return. This method's transition states missed our check against measurements: r²SCAN+rVV10 put 18 of 19, mostly of small molecules on silicon and metals, lower against the gas than experiments do, and was off by 0.38 eV on average (76% of their mean size, or 3.7 decades in a rate at 250 °C), and rev-vdW-DF2 by 0.30 eV (59%). A second check judged r²SCAN+rVV10's mean errors by pass marks that we fixed beforehand. Its measurements are mostly of small molecules, and its desorptions mostly of weakly bound ones, near 200 K. The 55 free-energy barriers to desorption from metals were 22% off, mostly too high, which passes, but is no better than guessing one value for all (rev-vdW-DF2 was 30% off, mostly too low, and misses). Without Au and Ag r²SCAN+rVV10's error is 32%, which would miss. The 31 on bare oxides and graphite were 18% off, which passes (rev-vdW-DF2 was 29% off, and misses). The 20 prefactors of desorption were 1.5 decades off, mostly too high, which only just passes, but is no better than guessing one value for all. The 16 free-energy barriers to a first reaction on metals were 26% off, mostly too low, which misses (rev-vdW-DF2 was 26% off, mostly too low, and misses). The 14 free-energy barriers to a layer's decomposition on metals were 51% off, mostly too high, which misses, and is no better than guessing one value for all (rev-vdW-DF2 was 50% off, and misses). The worst was four times too high, in a perfect layer that left its fragments no free site, and 3 more layers gave no value. The 10 chances that a precursor reacts at a collision were 4.2 decades off, too high in 8, which misses, and is no better than guessing one value for all (rev-vdW-DF2 was 4.0 decades off, too high in 8, and misses). About half of those references are our estimates from the dose that saturates a face, whereas the calculation is for its best site. The 12 chances that H₂ or CH₄ reacts at a collision with a metal were 1.6 decades off, too high in 12, which passes (rev-vdW-DF2 was 1.0 decades off, too high in 10, and passes). The 43 full layers' densities were 27% off, which misses. On metals the outcome was right for 42 of 43 molecules that react on heating, and 18 of 27 that leave whole, which misses. Another 5 of its slowest cases hadn't ended. No rate was checked for a precursor of Mo, Ru or Hf, on a native oxide, or for any precursor on a layer. These are calculated steps on ideal slabs, and no forecast of whether or where a film grows, even where the methods agree. A rule that we built on such steps called 22 of 50 published cases of selective deposition rightly (44%), where always saying “no selectivity” gets 25."], "members": [{"member": "H₂ [hydrogen]", "note": "C₆H₆N* + H₂ → aniline + H*. In r²SCAN+rVV10 its products lie 0.68 eV above that top, which can matter more to its rate. Another path is quicker, but mostly turns back (C₆H₆N* + H₂ → aniline + H*).", "r²SCAN+rVV10": 1.07, "rev-vdW-DF2": 1.12, "optB88-vdW": 1.18, "HSE06-D3(BJ)": 1.06, "ωB97M-V": 1.18}, {"member": "H₂O [water]", "note": "C₆H₆N* + H₂O → aniline + OH*. In r²SCAN+rVV10 its products lie 0.75 eV above that top, which can matter more to its rate. ", "r²SCAN+rVV10": 0.35, "rev-vdW-DF2": 0.33, "optB88-vdW": 0.33, "HSE06-D3(BJ)": 0.32, "ωB97M-V": 0.34}], "agreement": {"margin": 0.03, "all methods": {"on_each_member's_sign": {"agree": 2, "disagree": 0}, "on_each_pair's_order": {"agree": 1, "disagree": 0}}, "rev-vdW-DF2 against r²SCAN+rVV10": {"on_each_member's_sign": {"agree": 2, "disagree": 0}, "on_each_pair's_order": {"agree": 1, "disagree": 0}, "mean_difference": 0.015, "mean_absolute_difference_as_percent_of_the_mean_size": 4.9, "mean_absolute_difference_in_changes_between_members_as_percent_of_their_mean_size": 9.7}, "optB88-vdW against r²SCAN+rVV10": {"on_each_member's_sign": {"agree": 2, "disagree": 0}, "on_each_pair's_order": {"agree": 1, "disagree": 0}, "mean_difference": 0.045, "mean_absolute_difference_as_percent_of_the_mean_size": 9.2, "mean_absolute_difference_in_changes_between_members_as_percent_of_their_mean_size": 18.1}, "HSE06-D3(BJ) against r²SCAN+rVV10": {"on_each_member's_sign": {"agree": 2, "disagree": 0}, "on_each_pair's_order": {"agree": 1, "disagree": 0}, "mean_difference": -0.02, "mean_absolute_difference_as_percent_of_the_mean_size": 2.8, "mean_absolute_difference_in_changes_between_members_as_percent_of_their_mean_size": 2.8}, "ωB97M-V against r²SCAN+rVV10": {"on_each_member's_sign": {"agree": 2, "disagree": 0}, "on_each_pair's_order": {"agree": 1, "disagree": 0}, "mean_difference": 0.05, "mean_absolute_difference_as_percent_of_the_mean_size": 8.5, "mean_absolute_difference_in_changes_between_members_as_percent_of_their_mean_size": 16.7}}}, {"quantity": "the fastest reaction's effective free-energy barrier G at 250 °C and 10 Pa, in eV, such that its rate for a site is (kT/h) exp(−G/kT)", "methods_and_checks": ["Each member is the first loss from one small, full layer, of a molecule from its better-held half (or of the nearest pairs, for a disulfide). A molecule's going back as it came is left out of the losses by heat. Which sorts were searched depends on what lies near those molecules, such as a proton of the face's, so a difference between members may be their packings' doing. A lower path, or another reaction altogether, may exist. Plane-wave PAW DFT on slabs in the DFT code. Learned potentials proposed the structures, r²SCAN+rVV10 converged them, and any other method is a single point on those. Energies have no zero-point terms. The fastest of the searched reactions is taken for each member, by transition-state theory at 250 °C and 10 Pa, so its sort can change along the series. No rate can exceed the gas's collisions with a site. A star marks what is bound to the surface, and an amorphous face is one small patch, whose sites may not be typical. A product can fall back until its by-product leaves, or until a further step uses it up, which is assumed to take a second. An H atom that splits off an arriving molecule on a metal is assumed not to return. This method's transition states missed our check against measurements: r²SCAN+rVV10 put 18 of 19, mostly of small molecules on silicon and metals, lower against the gas than experiments do, and was off by 0.38 eV on average (76% of their mean size, or 3.7 decades in a rate at 250 °C), and rev-vdW-DF2 by 0.30 eV (59%). A second check judged r²SCAN+rVV10's mean errors by pass marks that we fixed beforehand. Its measurements are mostly of small molecules, and its desorptions mostly of weakly bound ones, near 200 K. The 55 free-energy barriers to desorption from metals were 22% off, mostly too high, which passes, but is no better than guessing one value for all (rev-vdW-DF2 was 30% off, mostly too low, and misses). Without Au and Ag r²SCAN+rVV10's error is 32%, which would miss. The 31 on bare oxides and graphite were 18% off, which passes (rev-vdW-DF2 was 29% off, and misses). The 20 prefactors of desorption were 1.5 decades off, mostly too high, which only just passes, but is no better than guessing one value for all. The 16 free-energy barriers to a first reaction on metals were 26% off, mostly too low, which misses (rev-vdW-DF2 was 26% off, mostly too low, and misses). The 14 free-energy barriers to a layer's decomposition on metals were 51% off, mostly too high, which misses, and is no better than guessing one value for all (rev-vdW-DF2 was 50% off, and misses). The worst was four times too high, in a perfect layer that left its fragments no free site, and 3 more layers gave no value. The 10 chances that a precursor reacts at a collision were 4.2 decades off, too high in 8, which misses, and is no better than guessing one value for all (rev-vdW-DF2 was 4.0 decades off, too high in 8, and misses). About half of those references are our estimates from the dose that saturates a face, whereas the calculation is for its best site. The 12 chances that H₂ or CH₄ reacts at a collision with a metal were 1.6 decades off, too high in 12, which passes (rev-vdW-DF2 was 1.0 decades off, too high in 10, and passes). The 43 full layers' densities were 27% off, which misses. On metals the outcome was right for 42 of 43 molecules that react on heating, and 18 of 27 that leave whole, which misses. Another 5 of its slowest cases hadn't ended. No rate was checked for a precursor of Mo, Ru or Hf, on a native oxide, or for any precursor on a layer. These are calculated steps on ideal slabs, and no forecast of whether or where a film grows, even where the methods agree. A rule that we built on such steps called 22 of 50 published cases of selective deposition rightly (44%), where always saying “no selectivity” gets 25."], "members": [{"member": "H₂ [hydrogen]", "note": "C₆H₆N* + H₂ → aniline + H*. In r²SCAN+rVV10 its products lie 0.68 eV above that top, which can matter more to its rate. Another path is quicker, but mostly turns back (C₆H₆N* + H₂ → aniline + H*). In r²SCAN+rVV10 that rate is 10^-8.9 s⁻¹.", "r²SCAN+rVV10": 2.27, "rev-vdW-DF2": 2.2, "optB88-vdW": 2.38, "HSE06-D3(BJ)": 2.33, "ωB97M-V": 2.3}, {"member": "H₂O [water]", "note": "C₆H₆N* + H₂O → aniline + OH*. In r²SCAN+rVV10 its products lie 0.75 eV above that top, which can matter more to its rate. In r²SCAN+rVV10 that rate is 10^4.1 s⁻¹. ", "r²SCAN+rVV10": 0.93, "rev-vdW-DF2": 0.88, "optB88-vdW": 0.98, "HSE06-D3(BJ)": 1.16, "ωB97M-V": 1.03}], "agreement": {"margin": 0.05, "all methods": {"on_each_member's_sign": {"agree": 2, "disagree": 0}, "on_each_pair's_order": {"agree": 1, "disagree": 0}}, "rev-vdW-DF2 against r²SCAN+rVV10": {"on_each_member's_sign": {"agree": 2, "disagree": 0}, "on_each_pair's_order": {"agree": 1, "disagree": 0}, "mean_difference": -0.06, "mean_absolute_difference_as_percent_of_the_mean_size": 3.7, "mean_absolute_difference_in_changes_between_members_as_percent_of_their_mean_size": 1.5}, "optB88-vdW against r²SCAN+rVV10": {"on_each_member's_sign": {"agree": 2, "disagree": 0}, "on_each_pair's_order": {"agree": 1, "disagree": 0}, "mean_difference": 0.08, "mean_absolute_difference_as_percent_of_the_mean_size": 5.0, "mean_absolute_difference_in_changes_between_members_as_percent_of_their_mean_size": 4.5}, "HSE06-D3(BJ) against r²SCAN+rVV10": {"on_each_member's_sign": {"agree": 2, "disagree": 0}, "on_each_pair's_order": {"agree": 1, "disagree": 0}, "mean_difference": 0.145, "mean_absolute_difference_as_percent_of_the_mean_size": 9.1, "mean_absolute_difference_in_changes_between_members_as_percent_of_their_mean_size": 12.7}, "ωB97M-V against r²SCAN+rVV10": {"on_each_member's_sign": {"agree": 2, "disagree": 0}, "on_each_pair's_order": {"agree": 1, "disagree": 0}, "mean_difference": 0.065, "mean_absolute_difference_as_percent_of_the_mean_size": 4.1, "mean_absolute_difference_in_changes_between_members_as_percent_of_their_mean_size": 5.2}}}]}